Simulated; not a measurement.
{"formula": "C3H10N10O", "space_group": "P-1", "property": "band gap", "method": {"name": "HSE06, without phonons or spin–orbit coupling, but for the values that name the coupling", "program": "dft", "known_error": "In our tests on crystals of molecules or rare-gas atoms, HSE06's gap was 2 to 4.6 eV narrower than our G₀W₀'s and 3.8 narrower than one measured band gap, though 0.3 above one edge of absorption."}, "notes": ["Coordinates of k are in the reciprocal axes of the conventional cell."], "structure": {"cell": {"a": 3.582, "b": 7.811, "c": 14.73, "alpha": 84.5, "beta": 85.32, "gamma": 83.42}, "sites": [["C", "2i", 0.0748, 0.318, 0.3223], ["C", "2i", 0.3364, 0.744, 0.4568], ["C", "2i", 0.3844, 0.1473, 0.8445], ["H", "2i", 0.1988, 0.6687, 0.0211], ["H", "2i", 0.201, 0.2828, 0.0244], ["H", "2i", 0.1159, 0.732, 0.4119], ["H", "2i", 0.1819, 0.9615, 0.9345], ["H", "2i", 0.2582, 0.919, 0.2628], ["H", "2i", 0.331, 0.6977, 0.2478], ["H", "2i", 0.3333, 0.3981, 0.8753], ["H", "2i", 0.4546, 0.3685, 0.5465], ["H", "2i", 0.4636, 0.8634, 0.438], ["H", "2i", 0.4727, 0.8858, 0.8414], ["O", "2i", 0.4557, 0.4186, 0.11], ["N", "2i", 0.0127, 0.1488, 0.3245], ["N", "2i", 0.0403, 0.2474, 0.9765], ["N", "2i", 0.0406, 0.6162, 0.5985], ["N", "2i", 0.1455, 0.891, 0.5938], ["N", "2i", 0.1733, 0.7506, 0.5497], ["N", "2i", 0.2244, 0.4214, 0.2501], ["N", "2i", 0.2268, 0.2804, 0.8897], ["N", "2i", 0.3231, 0.3337, 0.1812], ["N", "2i", 0.3336, 0.9865, 0.8745], ["N", "2i", 0.4189, 0.8178, 0.2355]], "relaxed_in": "r²SCAN+rVV10", "starting_structure": "a measured one from the Crystallography Open Database"}, "values": {"band_gap_eV": 4.02, "gap_type": "direct", "valence_top_at": "zone-boundary point k = (0.5, 0.5, 0.5)", "conduction_bottom_at": "zone-boundary point k = (0.5, 0.5, 0.5)", "least_direct_gap_eV": 4.02, "band_gap_with_spin_orbit_eV": 4.02}, "ground_state": {"method": "r²SCAN+rVV10", "program": "dft", "energy_above_hull_meV_per_atom": 278, "band_gap_eV": 2.66, "magnetic_order": "none"}, "notes_on_the_results": {"notes": ["The valence bands are as high at the zone-boundary point k = (0.5, 0.5, 0), to within 0.01 eV.", "Spin–orbit coupling doesn't change the gap in r²SCAN on this structure, and so is taken not to change HSE06's.", "The remaining notes are on the crystal's structure and ground state.", "Its volume ends 8% smaller than in the measured structure from which it began. The calculation leaves out thermal and zero-point expansion."]}, "run_times": {"this_property": ["HSE06 single point with band energies (48 atoms, 24 k-points, bands at 4 k-points): 34 s on 16 vCPUs (AMD EPYC).", "r²SCAN single point, 2 runs (48 atoms): 7 s (24 k-points) and 17 s (108 k-points) on 16 vCPUs (AMD EPYC).", "r²SCAN single point with band energies, 2 runs (48 atoms, 24 k-points): 14 s (bands at 31 k-points) and 15 s (bands at 94 k-points) on 16 vCPUs (AMD EPYC).", "r²SCAN+SOC single point with band energies (48 atoms, 24 k-points, with a search for the band edges over many further k-points): 19 s on 16 vCPUs (AMD EPYC).", "Together these used 28 vCPU-minutes.", "Of these, the runs added for a study of the band edges with spin–orbit coupling (methods run: r²SCAN, r²SCAN+SOC) used 19 vCPU-minutes.", "A calculation may also rest on runs that weren't added for it."]}}